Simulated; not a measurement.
{"formula": "Tl2TiCl6", "space_group": "Fm-3m", "property": "Bader charges", "method": {"name": "r²SCAN+rVV10, with Bader's analysis of the density", "program": "our DFT code", "known_error": "In our tests on over 100 crystals, our DFT code's and VASP's mean charges of an element differed by 0.01 e in the median, and by about 0.3 e at most, in perchlorates, where our DFT code's match a calculation with all the electrons."}, "notes": ["A Bader charge is not an oxidation state: in a salt it's usually smaller, and in an alloy it also counts how the atoms share the space.", "Our own script averages the atoms' charges, and gives any maximum of the density on a bond between two like atoms of a non-metal or metalloid to those atoms.", "The values leave out spin–orbit coupling.", "The remaining notes are on the crystal's structure and ground state.", "The gap of a halide in r²SCAN+rVV10 is typically 25 to 35% too narrow, by our tests."], "values": {"mean_charges_e": {"Tl": 0.81, "Ti": 2.11, "Cl": -0.62}, "mean_basin_volumes_Å3": {"Tl": 29.0, "Ti": 8.1, "Cl": 27.1}}, "structure": {"cell": {"a": 9.709}, "sites": [["Tl", "8c", 0.25, 0.25, 0.25], ["Ti", "4a", 0, 0, 0], ["Cl", "24e", 0.2412, 0, 0]], "relaxed_in": "r²SCAN+rVV10", "starting_structure": "a calculated one, made by putting other elements into a structure from the Materials Project or the Crystallography Open Database and relaxing it with the learned potential PET-OMat"}, "ground_state": {"method": "r²SCAN+rVV10", "program": "our DFT code", "energy_above_hull_meV_per_atom": 0, "magnetic_order": "none"}, "run_times": {"this_property": ["Our DFT code, r²SCAN+rVV10 single point with Bader charges (9 atoms, 6×6×6 k-mesh): 18 s on 4 vCPUs (Intel Xeon)."]}}